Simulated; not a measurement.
{"reaction": "[Cu(H₂O)₄]⁺ + CH₄N₂O ⇌ [Cu(CH₄N₂O)(H₂O)₂]⁺ + 2 H₂O", "what": "Binding of CH₄N₂O, to give Cu(I) with 1 × urea, at a net charge of +1", "ligand": {"name": "urea", "as_a_neutral_molecule": "CH₄N₂O", "SMILES_without_its_movable_protons,_and_with_its_donors_numbered": "[NH2:2]C([NH2:3])=[O:1]"}, "about": "An equilibrium in water at 25 °C and infinite dilution, of the sort that decides what wet etches, cleans and polishes dissolve and keep in solution. A complex here has one central atom, and is given in its lowest form found, with whatever number of bound waters that has. Ions and ligands are crossed to fill series, so many of these species would really precipitate, polymerise or react further, or form too slowly to be seen, and none of that is considered.", "series": ["Binding of CH₄N₂O, to give M(I) with 1 × urea, at a net charge of +1", "Binding of L, with a charge of 0, to give Cu(I) with 1 × L, at a net charge of +1", "Binding of CH₄N₂O, to give Cu(I) with n × urea, at a net charge of +1"], "method": {"solvent": "There are two models of the water, both inside a continuum. The fuller one gives each solute 12 explicit outer waters, beyond any that are bound to its centre. The other has no outer waters. The continuum has no hydrogen bonds, and hydrates small or highly charged ions too weakly, so without outer waters a reaction that neutralises charge is often too favourable by many powers of ten.", "structures": "The learned potential OrbMol-v2, with a cheap continuum and corrections from DFT, searched the number of bound waters, the donors, the protons' places, the shape and the conformation. The lowest forms were then relaxed in B3LYP-D4 by PySCF, in C-PCM water with SMD's radii, with def2-SVP on H to F, def2-TZVP on heavier atoms (less the main groups' f functions), and diffuse functions on N, chalcogens and halogens. They were ranked by their free energy in ωB97M-V, the main method, less 8 kJ/mol for each bound water, which is our estimate of its gain from outer waters. The lowest was given outer waters, as were any close second and any likely form with one or two more bound waters, which may last only among outer ones. The lowest of those was then taken, by that method and the potential's vibrations, or by DFT's own where those were in doubt. It's used in every method. The model with no outer waters uses the form from which that cluster was begun, which needn't be its own lowest. Except under its clusters, a species is described below as it is with no outer waters.", "outer_waters": "The learned potential searched about 250 arrangements of the outer waters on that form, and B3LYP-D4 relaxed the whole of the likeliest cluster in which the solute keeps its protons and ligands. Its vibrations are from one-sided differences of DFT's forces, less the potential's estimate of their anharmonic error. A solute X has the chemical potential of X(H₂O)₁₂, less that of (H₂O)₁₂ at a twelfth of the liquid's concentration. One minimum so stands for the liquid's many arrangements. Bound waters may come off as it relaxes, which leaves more than 12 outer ones, and those further ones are subtracted at water's own chemical potential. The solute's conformation isn't searched again among the waters, so it may keep an inner hydrogen bond that they would really open. A free ligand, or an ion with only water's ligands, usually has the mean of two or three independent searches. Any CCSD(T) value with outer waters is ωB97M-V's, plus what CCSD(T) changes in the reaction without them, in which each proton is for this counted as H₃O⁺ less H₂O. There is none if a species has another form among the waters.", "free_energies": "All methods share the terms for nuclear motion: a rigid rotor with B3LYP-D4's unscaled harmonic vibrations, from differences of its forces, with Grimme's free-rotor entropy for modes under about 100 cm⁻¹. Small imaginary wavenumbers, which waters' nearly free turns often give, count as real. The terms include the spin's multiplicity and the symmetry number, which for a complex and its clusters is that of its donors on the nearest ideal polyhedron, halved if it's chiral and its ligand isn't. A linear complex has the whole molecule's, if that is larger. Other forms, conformers and orbital degeneracy aren't counted. Solutes are at 1 mol/L, and water is the pure liquid.", "energies": "Final energies are single points by PySCF, in the def2-TZVPD basis with density fitting, in SMD's continuum of water at 25 °C, with SMD18's radii for Br and I and at least 2 Å for each metal. Elements past Kr have def2's scalar-relativistic core potentials, and there is no other relativity, no spin–orbit coupling and no counterpoise correction. The second continuum is C-PCM, with 1.2 times the van der Waals radii (1.32 Å for H, and at least 2.4 Å for metals) and no surface tensions. The values in a vacuum are on the same structures. There most ions with two or more negative charges don't bind their last electrons, which only the basis holds in. CCSD(T) is a composite estimate of its basis limit in a vacuum, with ωB97M-V's solvation energy added: Hartree–Fock in quadruple zeta, MP2's correlation extrapolated from triple and quadruple zeta (both by PySCF), and Psi4's DLPNO-CCSD(T) less its local MP2 in triple zeta, with its normal cut-offs, but for a tight one on pairs and looser ones on triples. The bases are jun-cc-pV(n+d)Z for H, B to F and Al to Cl, cc-pwCVnZ for the d block, and aug-cc-pwCVnZ less its highest diffuse shell for the heavier p block, with core potentials from Cu on. The d block's outer cores and the heavier p block's d shells are correlated, and other cores are frozen. On 14 small reactions of ours, the local approximation was 0.014 eV (0.6% of their mean size) from canonical CCSD(T) on average, and at most 0.04 eV (3%), and bound every complex a little too weakly.", "water": "With outer waters, a water molecule's chemical potential is the step from (H₂O)₁₂ to (H₂O)₁₃, by the means of about 16 searches of each. Without them, it's that of one molecule in the continuum, at 55.34 mol/L.", "properties": "Charges, spins and Wiberg's bond orders are of ωB97M-V's orbitals in SMD, in intrinsic atomic orbitals that are built on the free atoms' Hartree–Fock orbitals. The frontier levels are that calculation's too, where the lowest empty one is often a diffuse state, and the dipole is about the centre of mass.", "tests": "Of 464 species that were searched again with twice the starts, 13 came out over 14 kJ/mol lower with outer waters, which is 2.5 powers of ten in a constant, and 13 as much higher. The largest fall was 25 kJ/mol. Of 925 searches of outer waters on ions that had several, 1 ended over 25 kJ/mol above their middle one, or the lower of two. Such a stray is left out, but wouldn't be noticed in a complex with a ligand, which nearly always has only one. In 189 reactions with no outer waters, ωB97M-V/def2-QZVPPD was 2.9 kJ/mol from the main method on average (4.2% of their free energies' mean size). In 189 reactions with no outer waters, ωB97M-V by Psi4 was 0.9 kJ/mol from the main method on average (1.3% of their free energies' mean size).", "runs": "The runs below include those on rival forms, whose warnings needn't apply to the forms that are used."}, "results": [{"model": "with 12 outer waters", "equation": "[Cu(H₂O)₄]⁺ + CH₄N₂O ⇌ [Cu(CH₄N₂O)(H₂O)₂]⁺ + 2 H₂O", "known_error": "Against 553 binding constants that were measured, or follow from measured constants, ωB97M-V's values with 12 outer waters were 2.5 powers of ten off on average (50% of their mean size), with a mean error of +1.8. The other methods' average misses were: PBE0-D3(BJ) 3.3, r²SCAN-D4 2.9, CCSD(T) 2.5 (on 131). Between like-charged cases that differ only in the ion or the ligand, the 2741 changes were off by 67% of their measured mean size, and 92% of the 1754 of a power of ten or more had the right sign. Within one oxidation state, the 2708 changes were off by 67% of their measured mean size, and 92% of the 1736 of a power of ten or more had the right sign. The check of ωB97M-V, whose marks were 2 powers of ten, 50% and 85%, was missed. For the 270 with a ligand that we class, like this one, as binding by one donor, the mean error was +0.3, with a standard deviation of 1.9. For the 8 with this case's charges, the mean error was +0.3, with a standard deviation of 1.5. For the 5 with this ion, the mean error was −1.1, with a standard deviation of 1.3. Too few have this ligand to give an error for those.", "scatter": "Independent searches of one solute's outer waters scatter by about 6 kJ/mol, which here is a standard deviation of about 1.4 in the value.", "log₁₀ K of binding": {"ωB97M-V": 0.4, "PBE0-D3(BJ)": 0.9, "r²SCAN-D4": 1.3, "CCSD(T)": 2.2}, "agreement": "The 4 methods agree in sign, and span 1.8. They share the structures and the model of the water, whose errors aren't in that spread."}, {"model": "with no outer waters", "equation": "[Cu(H₂O)₄]⁺ + CH₄N₂O ⇌ [Cu(CH₄N₂O)(H₂O)₂]⁺ + 2 H₂O", "known_error": "Against 553 binding constants that were measured, or follow from measured constants, ωB97M-V's values with no outer waters were 9.3 powers of ten off on average (185% of their mean size), with a mean error of +9.3. The other methods' average misses were: PBE0-D3(BJ) 10.0, r²SCAN-D4 10.1, LC-ωPBE-D3(BJ) 10.4, CCSD(T) 9.1 (on 188). Between like-charged cases that differ only in the ion or the ligand, the 2741 changes were off by 121% of their measured mean size, and 93% of the 1754 of a power of ten or more had the right sign. Within one oxidation state, the 2708 changes were off by 120% of their measured mean size, and 93% of the 1736 of a power of ten or more had the right sign. The check of ωB97M-V, whose marks were 2 powers of ten, 50% and 85%, was missed. For the 270 with a ligand that we class, like this one, as binding by one donor, the mean error was +6.9, with a standard deviation of 5.1. For the 8 with this case's charges, the mean error was +3.2, with a standard deviation of 1.3. For the 5 with this ion, the mean error was +1.9, with a standard deviation of 2.8. Too few have this ligand to give an error for those.", "log₁₀ K of binding": {"ωB97M-V": 1.4, "PBE0-D3(BJ)": 1.9, "r²SCAN-D4": 2.5, "LC-ωPBE-D3(BJ)": 2.2, "CCSD(T)": 3.2}, "agreement": "The 5 methods agree in sign, and span 1.8, or 129% of ωB97M-V's value. They share the structures and the model of the water, whose errors aren't in that spread.", "in_another_continuum": {"ωB97M-V in C-PCM": 1.3}}], "free_energy's_parts_kJ_per_mol": {"ωB97M-V energy in a vacuum": -25.4, "ωB97M-V SMD solvation": 18.2, "B3LYP-D4 nuclear motion, with spin and symmetry": -0.9, "total with no outer waters": -8.1, "ωB97M-V change to the model with outer waters": 6.0, "total with 12 outer waters": -2.2}, "species": [{"species": "[Cu(H₂O)₄]⁺", "spin": "singlet", "coordination_number": 4, "shape": "tetrahedral", "bonds_to_the_centre": [{"donor": "H₂O", "B3LYP-D4_lengths_Å": [2.13, 2.135, 2.158, 2.171], "ωB97M-V_bond_orders": [0.12, 0.11, 0.1, 0.1]}], "ωB97M-V_charges_e": {"Cu": 0.76, "H₂O, on average": 0.06}, "most_positive_proton": {"on": "O", "ωB97M-V_charge_e": 0.43, "B3LYP-D4_bond_length_Å": 0.97}, "ωB97M-V_levels_eV": {"highest filled": -8.526, "lowest empty": 0.333}, "ωB97M-V_dipole_D": 4.19, "ωB97M-V_SMD_solvation_energy_kJ_per_mol": -285.2, "CCSD_T1_diagnostic": 0.0129, "B3LYP-D4_zero_point_energy_kJ_per_mol": 247.7, "B3LYP-D4_symmetric_stretch_of_the_bonds_to_the_centre_cm⁻¹": 277, "symmetry_number": 12, "searched": {"relaxations by the learned potential": 264, "constitutions ranked by DFT": 9, "forms that DFT began to relax": 6}, "other_forms": [{"form": "[Cu(H₂O)₃]⁺", "spin": "singlet", "shape": "T-shaped", "donors": {"H₂O": 3}, "free_energy_above_it_with_no_outer_waters_kJ_per_mol": {"ωB97M-V": -3.2, "PBE0-D3(BJ)": -3.8, "r²SCAN-D4": -4.4, "LC-ωPBE-D3(BJ)": -6.5}}, {"form": "[Cu(H₂O)₂]⁺", "spin": "singlet", "shape": "linear", "donors": {"H₂O": 2}, "free_energy_above_it_with_no_outer_waters_kJ_per_mol": {"ωB97M-V": -0.9, "PBE0-D3(BJ)": -2.3, "r²SCAN-D4": 0.8, "LC-ωPBE-D3(BJ)": -6.2}}], "forms_compared_with_outer_waters": {"about": "Each is from its own search, and as DFT left it. Their free energies are by ωB97M-V and the learned potential's vibrations, and are unsure by about 10 kJ/mol. ", "forms": [{"form": "[Cu(H₂O)₄]⁺", "spin": "singlet", "shape": "tetrahedral", "donors": {"H₂O": 4}, "free_energy_kJ_per_mol": 0}, {"form": "[Cu(H₂O)₃]⁺", "spin": "singlet", "shape": "trigonal planar", "donors": {"H₂O": 3}, "free_energy_kJ_per_mol": 6}]}, "its_clusters_with_outer_waters": [{"hydrogen_bonds_given_to_the_outer_waters": 8, "hydrogen_bonds_taken_from_them": 4, "ωB97M-V_charge_on_them_e": 0.31, "B3LYP-D4_bonds_to_the_centre_Å": {"H₂O": [2.062, 2.175, 2.176, 2.201]}, "ωB97M-V_chemical_potential_less_that_with_no_outer_waters_kJ_per_mol": -1.8}, {"hydrogen_bonds_given_to_the_outer_waters": 8, "hydrogen_bonds_taken_from_them": 4, "ωB97M-V_charge_on_them_e": 0.32, "B3LYP-D4_bonds_to_the_centre_Å": {"H₂O": [2.064, 2.183, 2.183, 2.208]}, "ωB97M-V_chemical_potential_less_that_with_no_outer_waters_kJ_per_mol": -3.8}]}, {"species": "CH₄N₂O", "spin": "singlet", "most_positive_proton": {"on": "N", "ωB97M-V_charge_e": 0.345, "B3LYP-D4_bond_length_Å": 1.014}, "ωB97M-V_most_negative_donor's_charge_e": -0.74, "ωB97M-V_levels_eV": {"highest filled": -10.119, "lowest empty": 1.067}, "ωB97M-V_dipole_D": 6.55, "ωB97M-V_SMD_solvation_energy_kJ_per_mol": -63.9, "CCSD_T1_diagnostic": 0.0142, "B3LYP-D4_zero_point_energy_kJ_per_mol": 162.2, "symmetry_number": 2, "searched": {"relaxations by the learned potential": 132, "constitutions ranked by DFT": 1, "forms that DFT began to relax": 2}, "its_clusters_with_outer_waters": [{"hydrogen_bonds_given_to_the_outer_waters": 4, "hydrogen_bonds_taken_from_them": 3, "ωB97M-V_charge_on_them_e": -0.08, "ωB97M-V_chemical_potential_less_that_with_no_outer_waters_kJ_per_mol": 9.9}, {"hydrogen_bonds_given_to_the_outer_waters": 2, "hydrogen_bonds_taken_from_them": 3, "ωB97M-V_charge_on_them_e": -0.14, "ωB97M-V_chemical_potential_less_that_with_no_outer_waters_kJ_per_mol": 6.2}, {"hydrogen_bonds_given_to_the_outer_waters": 1, "hydrogen_bonds_taken_from_them": 3, "ωB97M-V_charge_on_them_e": -0.14, "ωB97M-V_chemical_potential_less_that_with_no_outer_waters_kJ_per_mol": 19.6}]}, {"species": "[Cu(CH₄N₂O)(H₂O)₂]⁺", "spin": "singlet", "coordination_number": 3, "shape": "distorted T-shaped", "opposite_each_other": ["H₂O and carbonyl O of CH₄N₂O"], "bonds_to_the_centre": [{"donor": "carbonyl O of CH₄N₂O", "B3LYP-D4_lengths_Å": [1.914], "ωB97M-V_bond_orders": [0.22]}, {"donor": "H₂O", "B3LYP-D4_lengths_Å": [1.966, 2.363], "ωB97M-V_bond_orders": [0.17, 0.06]}], "ωB97M-V_charges_e": {"Cu": 0.74, "CH₄N₂O": 0.09, "H₂O, on average": 0.08}, "most_positive_proton": {"on": "O", "ωB97M-V_charge_e": 0.442, "B3LYP-D4_bond_length_Å": 0.972}, "ωB97M-V_levels_eV": {"highest filled": -8.879, "lowest empty": 0.475}, "ωB97M-V_dipole_D": 5.22, "ωB97M-V_SMD_solvation_energy_kJ_per_mol": -269.4, "CCSD_T1_diagnostic": 0.0163, "B3LYP-D4_zero_point_energy_kJ_per_mol": 294.6, "symmetry_number": 1, "searched": {"relaxations by the learned potential": 176, "constitutions ranked by DFT": 18, "forms that DFT began to relax": 9}, "other_forms": [{"form": "[Cu(CH₄N₂O)(H₂O)]⁺", "spin": "singlet", "shape": "linear", "donors": {"carbonyl O of CH₄N₂O": 1, "H₂O": 1}, "free_energy_above_it_with_no_outer_waters_kJ_per_mol": {"ωB97M-V": -4.2, "PBE0-D3(BJ)": -4.9, "r²SCAN-D4": -1.8, "LC-ωPBE-D3(BJ)": -8.0}}, {"form": "[Cu(CH₄N₂O)(H₂O)₃]⁺", "spin": "singlet", "shape": "tetrahedral", "donors": {"amide N of CH₄N₂O": 1, "H₂O": 3}, "free_energy_above_it_with_no_outer_waters_kJ_per_mol": {"ωB97M-V": 18.5, "PBE0-D3(BJ)": 17.7, "r²SCAN-D4": 15.6, "LC-ωPBE-D3(BJ)": 20.3}}], "B3LYP-D4_harmonic_wavenumbers_cm⁻¹": "38 64 73 112 116 133 159 179 190 202 272 290 341 355 398 427 463 542 615 638 678 773 1036 1060 1140 1493 1556 1570 1589 1610 1632 3442 3569 3644 3698 3744 3757 3814 3836", "B3LYP-D4_atoms_Å": "Cu 0.000 0.000 0.000; N -0.955 3.545 1.861; C -0.202 2.511 1.443; N 1.103 2.487 1.755; O -0.750 1.587 0.763; H -1.940 3.566 1.621; H -0.564 4.307 2.408; H 1.675 1.696 1.453; H 1.525 3.230 2.303; O 0.210 -1.650 -1.048; O 2.261 0.017 0.686; H 0.837 -2.291 -0.673; H -0.599 -2.154 -1.238; H 2.489 -0.732 1.260; H 2.878 -0.044 -0.061", "forms_compared_with_outer_waters": {"about": "Each is from its own search, and as DFT left it. Their free energies are by ωB97M-V and the learned potential's vibrations, and are unsure by about 10 kJ/mol. ", "forms": [{"form": "[Cu(CH₄N₂O)(H₂O)₂]⁺", "spin": "singlet", "shape": "T-shaped", "donors": {"carbonyl O of CH₄N₂O": 1, "H₂O": 2}, "free_energy_kJ_per_mol": 0}, {"form": "[Cu(CH₄N₂O)(H₂O)₃]⁺", "spin": "singlet", "shape": "tetrahedral", "donors": {"carbonyl O of CH₄N₂O": 1, "H₂O": 3}, "free_energy_kJ_per_mol": 6}, {"form": "[Cu(CH₄N₂O)(H₂O)₃]⁺", "spin": "singlet", "shape": "tetrahedral", "donors": {"amide N of CH₄N₂O": 1, "H₂O": 3}, "free_energy_kJ_per_mol": 16}, {"form": "[Cu(CH₄N₂O)(H₂O)]⁺", "spin": "singlet", "shape": "linear", "donors": {"carbonyl O of CH₄N₂O": 1, "H₂O": 1}, "free_energy_kJ_per_mol": 25}]}, "its_clusters_with_outer_waters": [{"hydrogen_bonds_given_to_the_outer_waters": 6, "hydrogen_bonds_taken_from_them": 2, "ωB97M-V_charge_on_them_e": 0.26, "B3LYP-D4_bonds_to_the_centre_Å": {"carbonyl O of CH₄N₂O": [1.931], "H₂O": [1.949, 2.318]}, "ωB97M-V_chemical_potential_less_that_with_no_outer_waters_kJ_per_mol": -3.0}], "the_first_cluster's_B3LYP-D4_atoms_Å": "Cu 0.000 0.000 0.000; N -1.313 3.595 1.556; C -0.549 2.504 1.374; N 0.570 2.369 2.100; O -0.904 1.625 0.521; H -2.159 3.700 1.008; H -1.040 4.306 2.235; H 1.154 1.541 1.960; H 0.827 3.091 2.772; O 0.296 -1.584 -1.097; O 1.866 -0.148 1.368; H 0.915 -2.265 -0.710; H -0.537 -2.051 -1.379; H 1.682 -0.999 1.834; H 2.597 -0.362 0.746; O -3.874 -0.976 -0.935; H -3.494 -0.075 -1.123; H -3.962 -1.017 0.029; O 1.261 -2.667 2.344; H 1.832 -3.038 3.033; H 1.567 -3.082 1.506; O 2.005 -4.816 -2.454; H 2.798 -5.312 -2.706; H 1.865 -4.164 -3.183; O 2.267 -0.717 -2.835; H 1.452 -0.884 -2.305; H 2.158 0.164 -3.224; O -2.012 -2.674 -1.874; H -2.221 -3.584 -1.616; H -2.735 -2.099 -1.498; O -0.939 0.756 -3.516; H -0.104 0.808 -3.026; H -0.983 -0.182 -3.834; O 2.144 -3.291 -0.199; H 2.878 -2.647 -0.312; H 2.180 -3.901 -0.979; O -2.772 1.435 -1.539; H -2.148 1.197 -2.267; H -2.187 1.635 -0.777; O -1.119 -1.852 -4.369; H -1.493 -2.238 -3.545; H -0.216 -2.232 -4.431; O 3.726 -1.024 -0.517; H 4.680 -0.863 -0.555; H 3.371 -0.808 -1.412; O 1.523 -2.865 -4.363; H 1.967 -2.969 -5.218; H 1.920 -2.062 -3.948; O 0.336 4.924 3.636; H 0.860 5.722 3.462; H 0.089 4.993 4.571"}], "run_times": ["a search by a learned potential (OrbMol-v2, with a cheap continuum), with single points by B3LYP-D4 in C-PCM water in PySCF, 3 runs (3 to 16 atoms): 18 to 95 s each on 8 vCPUs (AMD EPYC).", "relaxation of the likeliest forms by B3LYP-D4 in C-PCM water, in PySCF, 3 runs (3 to 13 atoms): 17 to 305 s each on 4 vCPUs (AMD EPYC).", "a search by a learned potential (OrbMol-v2, with a cheap continuum), with single points and forces by B3LYP-D4 in C-PCM water in PySCF, 2 runs (13 to 21 atoms): 83 to 527 s each on 8 vCPUs (AMD EPYC).", "vibrations by B3LYP-D4 in C-PCM water, in PySCF, 6 runs (3 to 13 atoms): 5 to 211 s each on 4 vCPUs (AMD EPYC, Intel Xeon).", "def2-TZVPD single points in PySCF, in four functionals in SMD water, and in ωB97M-V also in C-PCM and a vacuum, 9 runs (3 to 18 atoms): 11 to 492 s each on 4 vCPUs (AMD EPYC).", "a search of outer waters by a learned potential (OrbMol-v2, with a cheap continuum), 11 runs (44 to 54 atoms): 619 to 1,093 s each on 32 vCPUs (AMD EPYC).", "relaxation with outer waters by B3LYP-D4 in C-PCM water, in PySCF, 11 runs (44 to 54 atoms): 217 to 804 s each on 16 vCPUs (AMD EPYC, Intel Xeon).", "def2-TZVPD single points in PySCF, in three functionals in SMD water, 8 runs (46 to 54 atoms): 637 to 1,586 s each on 16 vCPUs (AMD EPYC).", "vibrations with outer waters by B3LYP-D4 in C-PCM water, in PySCF, 9 runs (44 to 51 atoms): 1,102 to 1,664 s each on 32 vCPUs (AMD EPYC).", "def2-TZVPD single points in PySCF, in three functionals in SMD water, 3 runs (44 atoms): 898 to 1,211 s each on 8 vCPUs (AMD EPYC, Intel Xeon).", "relaxation of the likeliest forms by B3LYP-D4 in C-PCM water, in PySCF (18 atoms): 403 s on 8 vCPUs (Intel Xeon).", "vibrations by B3LYP-D4 in C-PCM water, in PySCF, 2 runs (15 to 18 atoms): 184 to 280 s each on 16 vCPUs (AMD EPYC).", "a search for forms with more bound waters by a learned potential (OrbMol-v2, with a cheap continuum), with single points by B3LYP-D4 in C-PCM water in PySCF (18 atoms): 69 s on 8 vCPUs (AMD EPYC)."]}